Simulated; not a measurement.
{"film": "amorphous In–Ga–Zn oxide (In:Ga:Zn = 1:4:1)", "defect": "one H in an oxygen vacancy", "method": "Plane-wave PAW DFT in VASP 6.6.1, with the potentials In_d, Ga_d_GW, Zn, O and H, at 450 eV, in a periodic amorphous cell of about 72 metal atoms, made self-consistent at the one k-point (¼, ¼, ¼). Each run begins with a rough one in PBEsol, which in a charged cell gives a BRMIX warning, as it starts from neutral atoms. Every run is a single point at a structure that r²SCAN relaxed in our DFT code, in a cell that a learned potential had quenched. A defect's structure is a minimum from a search about one site. It needn't be the lowest there, nor its charge the stable one. The cell has one defect for about 100 O, and a uniform background cancels any charge. Its O are matched to the perfect film's by the least movement, which also names any vacant site, and a distance from the defect is from the nearest of that site and its H. r²SCAN and LAK are meta-GGAs, and HSE06 is a screened hybrid. A quadrupole coupling, as NMR sees it, is C_Q = eQV_zz/h, where V_zz is the largest principal value in size of the electric field gradient at the nucleus, with the atoms at rest and no spin. η is that tensor's asymmetry, from 0 to 1, and near 1 the sign of C_Q means little. Q is 2.85783 for ²H, −25.58 for ¹⁷O, 772 for ¹¹⁵In, 107 for ⁷¹Ga and 122 for ⁶⁷Zn, in mb (Pyykkö, Mol. Phys. 116, 1328, 2018), the last good to 8%. The cores are frozen, so their polarisation is left out. The atoms described are any H, any hydroxyl's O, the nearest metal to any H on metal and, where electrons are trapped, the nearby metal or pair of metals whose spheres gain most s electrons in r²SCAN. Beside an H, those must also match the metals that hold the electrons in our DFT code. If that leaves no O or no metal, the most changed one is added, which is that within 4 Å whose 1s level the defect moves most, up or down. In, Ga and Zn count as bonded to O within 2.65, 2.35 and 2.5 Å, and to H within 2.45, 2.2 and 2.25, and H to O within 1.3.", "film's_making": "The film is modelled by 8 cubic, periodic and stoichiometric cells of 174 atoms, with no surface and no hydrogen of their own. A learned potential cooled each from a melt, at 10 K/ps from 1,900 to 700 K, at no pressure. r²SCAN relaxed the cells to zero pressure, though a cube keeps a shear stress of about 1 GPa, and aged them: it put a vacancy (neutral, and +2) or a proton at each O, or a hydride beside each metal atom, relaxed, undid that and relaxed again, and kept any form that was over 0.04 eV lower with no O–O or metal–metal bond. A wider search can still find lower ones. A sputtered or ALD film isn't made so, and its structure may differ.", "known_errors": "Against PySCF's r²SCAN with all electrons in 11 small molecules, the gradients at In, Ga and Zn were on average 10 to 12% too small with the usual potentials, and 2 to 4% with semicore ones, which free the next s and p shells. With either they were about 4% too small at O, and 3% too large at H. In four cells of amorphous InGaZnO₄, semicore potentials raised In's by 10%, Ga's by 9% and Zn's by 4%. No value here is corrected for that. In five defects' cells with the usual potentials, a cutoff of 600 eV or four k-points moved an element's in r²SCAN by under 1% on average. No larger cell was tried, and no second code has repeated a film.", "lab_check": "Against seven measured couplings of Zn, Ga and O in crystalline oxides and hydroxides, r²SCAN's median miss was 20%, which misses our bar of 15%, LAK's 20% and HSE06's 18%. r²SCAN's were 20 to 26% too small at three Ga, 43% at the one Zn, and up to 17% too large at three O. With semicore potentials, which we tried afterwards, its median miss was 18%. We found none at In or H, or in a film.", "series": "Quadrupole couplings: single H atoms in oxygen vacancies in amorphous In–Ga–Zn oxide (In:Ga:Zn = 1:4:1)", "cell": {"name": "cell 6, site 145", "atoms_with_no_defect": "In12 Ga48 Zn12 O102", "side_Å": 13.08, "film's_density_g/cm³": 5.53}, "charge": "+1", "hydrogen_is": "H on metal", "metals_about_the_vacant_site_in_the_perfect_film": "Ga3", "atoms_within_4_Å_of_the_defect_or_described_below,_by_their_numbers_in_this_cell,_xyz_in_Å": "the vacant site: -0.54 0.17 -0.19; H 173: 0.00 0.00 0.00; Ga 42: -0.70 -1.52 -0.16; Ga 35: 0.88 0.91 -1.16; O 164: -2.26 -0.89 -0.92; Ga 21: -2.83 0.72 -0.07; O 137: -1.87 2.07 0.84; O 115: 2.68 0.56 0.03; O 106: 0.63 -2.61 -0.80; O 95: 1.08 2.60 -0.45; O 117: -2.55 -0.18 1.81; O 83: 1.28 -0.23 -2.57; O 123: -0.16 1.93 -2.51; O 168: -1.33 -2.73 1.10; O 163: -3.14 1.62 -1.74; Ga 23: 2.50 2.32 0.65; O 172: 1.25 -2.17 2.42; Ga 32: -2.37 1.53 2.58; O 85: 0.43 0.07 3.71; In 9: 0.93 -3.69 1.09", "nuclei": [{"nucleus": "²H of atom 173", "is": "an H on metal", "neighbours_(and_how_many_O_each_metal_has)": "Ga at 1.67 Å (3 O), Ga at 1.71 Å (4 O); nearest O at 2.59 and 2.73 Å", "C_Q_MHz": {"r²SCAN": 0.079, "LAK": 0.082, "HSE06": 0.082}, "η": {"r²SCAN": 0.23, "LAK": 0.23, "HSE06": 0.24}}, {"nucleus": "¹⁷O of atom 164", "is": "the most changed O within 4 Å", "neighbours_(and_how_many_O_each_metal_has)": "Ga at 1.85 Å (3 O), Ga at 1.89 Å (4 O), Ga at 1.90 Å (5 O)", "from_the_defect_Å": 2.15, "in_the_perfect_film": "Ga at 1.83 Å (4 O), Ga at 1.88 Å (4 O), Ga at 1.94 Å (6 O)", "moved_from_there_Å": 0.46, "in_the_perfect_film_in_r²SCAN": {"C_Q_MHz": 5.68, "η": 0.13}, "C_Q_MHz": {"r²SCAN": 6.24, "LAK": 5.87, "HSE06": 6.44}, "η": {"r²SCAN": 0.04, "LAK": 0.05, "HSE06": 0.04}}, {"nucleus": "⁷¹Ga of atom 42", "is": "the nearest metal to an H on metal", "neighbours": "O at 1.84, 1.85 and 1.86 Å; H at 1.67 Å; nearest metal Zn at 2.94 Å", "from_the_defect_Å": 1.67, "in_the_perfect_film": "O at 1.82, 1.85, 1.88 and 1.88 Å; nearest metal Zn at 2.81 Å", "moved_from_there_Å": 0.22, "in_the_perfect_film_in_r²SCAN": {"C_Q_MHz": 31.6, "η": 0.46}, "C_Q_MHz": {"r²SCAN": 28.4, "LAK": 28.3, "HSE06": 29.5}, "η": {"r²SCAN": 0.35, "LAK": 0.34, "HSE06": 0.35}}], "other_atoms_within_4_Å": {"columns": "the atom (and its neighbours), its distance from the defect in Å, C_Q in MHz in the perfect film in r²SCAN, the same here in r²SCAN, LAK and HSE06, and η here in r²SCAN", "rows": ["Ga 35 (4 O and 1 H, was 4 O) 1.71 28.5 -29.7 -29.8 -31.3 0.68", "Ga 21 (5 O, was 6 O) 2.35 17.9 14.3 14.3 14.8 0.39", "O 137 (InGa2) 2.53 6.26 5.44 5.10 5.62 0.49", "O 115 (Ga3, was Ga2) 2.74 -4.80 5.26 4.92 5.45 0.68", "O 106 (In2Ga) 2.81 5.09 5.22 4.93 5.35 0.45", "O 95 (Ga3) 2.85 4.03 3.68 3.38 3.88 0.18", "O 117 (Ga3) 2.85 6.40 6.06 5.73 6.22 0.59", "O 83 (Ga3) 2.88 5.05 4.92 4.68 5.05 0.69", "O 123 (Ga3) 2.94 3.82 4.12 3.84 4.23 0.79", "O 168 (InGa2Zn) 3.23 2.19 2.90 2.79 2.95 0.13", "O 163 (InGa2) 3.35 5.03 4.44 4.19 4.51 0.50", "Ga 23 (4 O) 3.48 -14.9 -16.5 -16.4 -17.2 0.35", "O 172 (In3) 3.48 5.39 4.95 4.57 5.20 0.42", "Ga 32 (4 O) 3.58 -18.9 -22.6 -22.7 -24.0 0.46", "O 85 (InGaZn) 3.74 -4.36 -4.21 -4.01 -4.35 0.82", "In 9 (6 O) 3.95 -167 195 194 205 0.74"]}, "run_times": ["r²SCAN ground state, with core levels and field gradients, in VASP, 2 runs (174 atoms): 579 to 634 s each on 16 vCPUs (Intel Xeon).", "LAK ground state, with core levels and field gradients, in VASP (174 atoms): 1,302 s on 16 vCPUs (AMD EPYC).", "HSE06 ground state, with core levels and field gradients, in VASP (174 atoms): 2,899 s on 16 vCPUs (AMD EPYC)."]}